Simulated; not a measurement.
{"formula": "MgHf3N4", "space_group": "Pm-3m", "property": "relaxed structure and formation energy", "method": {"name": "r²SCAN", "program": "dft", "known_error": "On compounds other than oxides and halides in our tests, it missed measured formation enthalpies by 0.06 eV per atom and volumes by 1.6% on average. Its competing phases and elements may have used any of our builds. Put on one zero, their energies agreed within 0.13 meV per atom in nine of ten, but about one magnetic run in fifty ended in another state."}, "notes": ["A learned potential took the relaxation's first steps, and DFT finished it. No distortion of lower symmetry was looked for, except any that an order of spins or orbitals brings, so the crystal may be unstable against one.", "The values with spin–orbit coupling rest on a further run, with no atom moved. All the others leave it out.", "The hull is built from a list of measured and predicted phases of these elements, in the same method. Most of those were relaxed by a learned potential and then loosely by DFT, which in a few left the potential's cell as it was.", "In our tests the cohesive energies of 22 transition metals missed by 0.4 eV per atom on average, and a compound carries its elements' errors in proportion.", "The states at the Fermi level are averaged over about 0.1 eV.", "A label such as N1 counts that element's sites, in the structure's order.", "The formation energy is relative to hcp Mg, hcp Hf and N₂ molecules.", "Our list of phases has no other structure of this formula, so none was compared."], "structure": {"cell": {"a": 4.486}, "sites": [["Mg", "1a", 0, 0, 0], ["Hf", "3c", 0, 0.5, 0.5], ["N", "1b", 0.5, 0.5, 0.5], ["N", "3d", 0.5, 0, 0]], "relaxed_in": "r²SCAN", "before_relaxation": {"source": "a calculated one from the Alexandria database", "space_group": "Pm-3m", "cell": {"a": 4.5}, "sites": [["Mg", "1a", 0, 0, 0], ["Hf", "3c", 0, 0.5, 0.5], ["N", "1b", 0.5, 0.5, 0.5], ["N", "3d", 0.5, 0, 0]]}}, "values": {"formation_energy_eV_per_atom": -1.826, "energy_above_hull_meV_per_atom": 0, "cohesive_energy_eV_per_atom": 6.82, "band_gap_eV": 0.0, "states_at_fermi_level_per_eV_per_atom": 0.14, "unenhanced_sommerfeld_coefficient_mJ_per_K2_per_mol_of_atoms": 0.33, "density_g_per_cm3": 11.33, "volume_Å3_per_atom": 11.28, "magnetic_order": "none", "formation_energy_with_spin_orbit_eV_per_atom": -1.822, "band_gap_with_spin_orbit_eV": 0.0, "states_at_fermi_level_with_spin_orbit_per_eV_per_atom": 0.14, "dimensions_of_bonding": 3, "is_polar": false, "nearest_neighbours_Å": {"Hf–N": 2.24, "Mg–N": 2.24}, "neighbours": {"Mg": "6 N at 2.24 Å [MgN₆ octahedron]", "Hf": "6 N at 2.24 Å, 4 Mg at 3.17 Å and 8 Hf at 3.17 Å [HfN₆ octahedron]", "N1": "6 Hf at 2.24 Å", "N2": "2 Mg at 2.24 Å and 4 Hf at 2.24 Å"}, "lowest_mixture_of_other_formulas": [{"formula": "MgHf2N3", "space_group": "Pnma", "share_of_atoms": 0.75, "formation_energy_eV_per_atom": -1.772, "structure_is_from": "Alexandria"}, {"formula": "HfN", "space_group": "P6_3/mmc", "share_of_atoms": 0.25, "formation_energy_eV_per_atom": -1.918, "structure_is_from": "OQMD"}], "energy_above_that_mixture_meV_per_atom": -18}, "notes_on_the_results": {"notes": ["Through its 6 N, Mg shares edges with 12 Hf, and corners with 6 Mg (Mg–N–Mg 180°). Through its 6 N, Hf shares edges with 4 Mg and 8 Hf, and corners with 6 Hf (Hf–N–Hf 180°).", "The HfN in the mixture lies 39 meV per atom below a measured form, which is in space group Fm-3m (COD 1539063).", "The relaxed crystal is itself among the listed phases, one from Alexandria.", "No lower state came from starting with parallel spins."]}, "run_times": {"relaxation_and_ground_state": ["The learned potential PET-MAD, first guess at the structure, which DFT may not use (8 atoms): 10 s on 4 vCPUs (Intel Xeon).", "r²SCAN single point, 5 runs (8 atoms): from 6 s (500 k-points, light settings) to 9 s (11×11×11 k-mesh) on 4 vCPUs (AMD EPYC), summing to 39 s.", "r²SCAN relaxation (8 atoms, 500 k-points, 4 steps): 9 s on 4 vCPUs (AMD EPYC).", "r²SCAN single point with band energies (8 atoms, 500 k-points, bands at 118 k-points): 10 s on 4 vCPUs (AMD EPYC).", "r²SCAN single point with density of states (8 atoms, 256 k-points, 2,048-point k-mesh for the density of states): 8 s on 4 vCPUs (AMD EPYC).", "r²SCAN+SOC single point with density of states (8 atoms, 256 k-points, 2,048-point k-mesh for the density of states): 17 s on 16 vCPUs (Intel Xeon).", "Together these used 9.6 vCPU-minutes."]}}